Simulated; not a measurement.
{"formula": "BaCaSiO4", "space_group": "P2_1/m", "property": "electric field gradients and quadrupole couplings", "method": {"name": "r²SCAN", "program": "dft", "known_error": "In our tests on 74 crystals, 83 quadrupole couplings of various elements lay typically 10% from the measured ones, and within 25% four times in five, though small ones can be far off."}, "notes": ["The gradients are for atoms at rest. Vzz is the tensor's principal value of largest size. A coupling is the size of eQVzz/h, for the isotope's tabulated quadrupole moment Q (Stone, IAEA, INDC(NDS)-0833, 2021). A site's number counts its element's sites in the structure's order.", "The remaining notes are on the crystal's structure and ground state.", "The gap in r²SCAN is typically 20 to 30% too narrow, by our tests."], "caution": "Some of these results are doubtful; see the notes after them.", "values": {"sites": {"Ba": {"Vzz_1e21_V_per_m2": -13.8, "asymmetry": 0.09, "isotope": "137Ba", "quadrupole_coupling_size_MHz": 78.8, "highest_NQR_line_MHz": 39.5}, "Ca": {"Vzz_1e21_V_per_m2": -1.94, "asymmetry": 0.92, "isotope": "43Ca", "quadrupole_coupling_size_MHz": 1.91, "highest_NQR_line_MHz": 0.373}, "Si": {"Vzz_1e21_V_per_m2": 0.92, "asymmetry": 0.74}, "O1": {"Vzz_1e21_V_per_m2": 3.23, "asymmetry": 0.22, "Vzz_axis": "towards a neighbouring Si", "isotope": "17O", "quadrupole_coupling_size_MHz": 2.0, "highest_NQR_line_MHz": 0.594}, "O2": {"Vzz_1e21_V_per_m2": 3.41, "asymmetry": 0.18, "Vzz_axis": "towards a neighbouring Si", "isotope": "17O", "quadrupole_coupling_size_MHz": 2.11, "highest_NQR_line_MHz": 0.63}, "O3": {"Vzz_1e21_V_per_m2": 3.08, "asymmetry": 0.49, "Vzz_axis": "towards a neighbouring Si", "isotope": "17O", "quadrupole_coupling_size_MHz": 1.9, "highest_NQR_line_MHz": 0.548}}}, "structure": {"cell": {"a": 5.509, "b": 5.715, "c": 7.1, "beta": 108.7}, "sites": [["Ba", "2e", 0.1985, 0.25, 0.4242], ["Ca", "2e", 0.2996, 0.25, 0.9666], ["Si", "2e", 0.7393, 0.25, 0.8214], ["O", "2e", 0.9181, 0.25, 0.0525], ["O", "2e", 0.9212, 0.25, 0.6783], ["O", "4f", 0.4549, 0.5241, 0.2231]], "relaxed_in": "r²SCAN", "starting_structure": "a calculated one from the Alexandria database"}, "ground_state": {"method": "r²SCAN", "program": "dft", "energy_above_hull_meV_per_atom": 50, "magnetic_order": "none"}, "notes_on_the_results": {"notes": ["By Löwdin's projections, O1's p orbital along the axis of Vzz holds 1.64 electrons, and the two across it 1.74 each on average; O2's p orbital along the axis of Vzz holds 1.64 electrons, and the two across it 1.74 each on average; O3's p orbital along the axis of Vzz holds 1.65 electrons, and the two across it 1.73 each on average. These counts move charge from anions to cations, so they compare only between sites with like neighbours, and to about 0.03 electron. In our tests an imbalance of under 0.2 electron followed the gradient poorly.", "Where the asymmetry is near 1, Vzz's sign and axis say little."]}, "run_times": {"this_property": ["r²SCAN single point with electric field gradients (14 atoms, 200 k-points): 8 s on 16 vCPUs (AMD EPYC).", "r²SCAN single point (14 atoms, 200 k-points): 8 s on 16 vCPUs (AMD EPYC).", "Together these used 4.3 vCPU-minutes."]}}